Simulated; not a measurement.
{"property": "formation energy and charge levels of a defect in a 2D semiconductor or insulator", "host": "monolayer HfS₂ (1T)", "formula": "HfS2", "defect": "an adatom of Hf", "symbol": "Hf_ad", "series": ["Adatoms on monolayer HfS₂, with what is put in changing", "Monolayers with Hf as an adatom, with the host changing"], "method": "Plane-wave PAW DFT in our DFT code, on a free-standing monolayer that repeats only in its plane, with no symmetry and no vibrations. r²SCAN+rVV10 made 94 rough relaxations in a cell of 36 sites at one k-point, from different sites, remade bonds, random moves and net spins, and from the lowest neutral shapes among 120 relaxations in the learned potential PET-MAD and in another. r²SCAN+rVV10 relaxed the lowest few at each charge in the main cell of 108 sites at Γ, and HSE06, which has no dispersion here, relaxed the lowest few of those, and each charge's shape at the next. r²SCAN+rVV10 also tried HSE06's lowest. rev-vdW-DF2 relaxed only r²SCAN+rVV10's lowest, or failing that HSE06's. Each of these three functionals has its own lattice, which is held. Forces were brought under 0.025 eV/Å. The charges from −2 to +2 were tried. The screened hybrid is a single point on HSE06's structure. It is r²SCAN with a share of exact exchange that follows the sheet's calculated screening, from 10% at short range to 100% at long range. Spin–orbit coupling is only in the values that name it, which are single points with any moment along the normal. Each listed charge's lowest state in the main cell was tested by our DFT code's search for lower electronic states. A charged cell is corrected to a lone defect by our own form of the dielectric-slab correction (after Komsa and others, Phys. Rev. X 4, 031044), with r²SCAN+rVV10's static polarisabilities and the far atoms' potentials.", "lab_check_and_known_error": "This kind missed its lab check for levels, sites and ionisation energies, and passed it for the type of doping. The levels were measured by tunnelling in Mo and W dichalcogenides on substrates, while these sheets are free, and are themselves uncertain by 0.1 to 0.35 eV. With spin–orbit shifts added, HSE06's one-electron levels missed 21 measured depths by 0.30 eV on average (14% of the gap, against a mark of 10%), mostly by being shallower, and ordered 87% of clearly different pairs rightly. Its charge transition levels missed 12 by 0.29 eV (15%), the screened hybrid's by 0.27 (14%), and both ordered only 55% rightly. HSE06 had the measured type of doping in 24 of 26 cases, and the site, shape or spin in 10 of 14, some of them measured on thicker crystals, and two hosts' ionisation energies missed by 3% on average. Before doubtful measurements were set aside those were 25 of 29, 10 of 15 and, for three hosts, 6%. No formation energy was checked against a measurement. In r²SCAN+rVV10, and mostly in Mo and W dichalcogenides, a cell about twice as large moved formation energies and levels by 0.02 eV on average (under 1% of the mean energy or gap), though a shallow carrier's can move by 0.2. In that functional VASP repeated 49 formation energies to 0.02 eV on average (0.7% of their mean size), and 99 levels to under 0.01 eV (0.3% of the gap). In 59 cases from across this kind, a search with three times the starts found an HSE06 state that was over 0.1 eV lower (4% of a typical gap) at 10 of 195 charges, by up to 0.85 eV, though at none in a Mo or W dichalcogenide.", "definitions": "A defect counts as named while its guests stay near their sites and no other atom leaves its own by most of a bond. Other defects of the same atoms, such as swaps, weren't searched in full. Charge transition levels are thermodynamic, between the lowest shapes and spins found at each charge, and include the weakly screened energy of charging a sheet in vacuum. Of the band gaps, only the screened hybrid's and G₀W₀'s have that energy too, so a level just beyond another method's edge (a negative depth) can be inside a free sheet's gap. The screened hybrid's depths can be a few tenths of an eV too large, as its gap is mostly wider than G₀W₀'s and lacks spin–orbit coupling. A substrate or a dielectric would narrow the gap, and make donors and acceptors shallower. A carrier spreads over the cell if its mean weight on the outer half of the atoms is over 60% of that on all. A charge that is only such a carrier isn't counted, and a method that doesn't hold a charge has no value for its levels. A defect that is positive at mid-gap acts as a donor, and one that is negative as an acceptor, while a neutral one may still be a deep trap. There two charges are given where a level lies within 0.1 eV, and a neutral defect's spread carrier counts as given up. The screening length is 2π times the in-plane polarisability. One-electron levels are Kohn–Sham eigenvalues above that method's valence band, aligned by the far atoms with no charge correction. They're among the ten bands on either side of the last filled one, less those that spread over the cell. Without spin or spin–orbit coupling each holds two electrons. HSE06's solid reservoirs have r²SCAN+rVV10's cells, which are scaled to its own minimum unless they hold layers, chains or molecules. In a limit that is rich in one of the host's elements, the monolayer sets the other's, and no further compound is considered. A method in which the monolayer is unstable against its elements has no such limits. Heights count from the bent sheet, and nearest atoms are in Å from the defect's middle, with z along the normal. Moments are Hirshfeld's. A small v is a vacancy.", "notes": ["Hf_ad(+2) has another spin within 0.05 eV in HSE06, so its spin is undecided.", "Hf_ad(+1) has another spin within 0.05 eV in HSE06, so its spin is undecided.", "The charge +3 wasn't tried, and may be stable too."], "host_values": {"lattice_constants_Å": {"HSE06": [3.649], "r²SCAN+rVV10": [3.633], "rev-vdW-DF2": [3.629]}, "bonds_in_HSE06_Å": {"Hf–S": [2.55]}, "band_gap_eV": {"HSE06": 2.18, "screened hybrid": 3.05, "r²SCAN+rVV10": 1.63, "rev-vdW-DF2": 1.22, "r²SCAN+rVV10 with spin–orbit coupling": 1.56, "G₀W₀ from r²SCAN, on HSE06's structure": 3.04}, "valence_band_from_the_vacuum_eV": {"HSE06": -7.06, "screened hybrid": -7.5, "r²SCAN+rVV10": -6.71, "rev-vdW-DF2": -6.52, "r²SCAN+rVV10 with spin–orbit coupling": -6.64}, "static_screening_length_in_r²SCAN+rVV10_Å": 101.8, "carriers_trapped_by_the_perfect_sheet": {"about": "In the same cells and methods, the sheet with no defect was searched for a pair of holes or of electrons that traps itself, from joined atoms and broken bonds, and in HSE06 for a single carrier, from a few distortions. A positive depth means that they are lower trapped than in the band, and a negative one that the state is metastable. No barrier to trapping was calculated, and none of this was checked against a measurement.", "states": [{"carriers": "two holes", "structure_in_HSE06": "Of the host's atoms, these have drawn together: S–S from 3.65 to 2.09 Å. Of the host's atoms, these have drawn apart: Hf–S from 2.55 to 3.66 Å (×2). The sheet bends by 0.2 Å across the cell.", "transition": "(+2/0)", "above_the_valence_band_eV": {"HSE06": -0.27, "screened hybrid": 0.06, "r²SCAN+rVV10": -0.7}}]}, "formation_energy_eV_per_formula_unit": {"HSE06": -5.32, "r²SCAN+rVV10": -5.21, "rev-vdW-DF2": -4.72}}, "formation_energy_when_neutral_eV": {"caution": "Some of these results are doubtful; see the notes after them.", "from hcp Hf": {"HSE06": 1.71, "r²SCAN+rVV10": 1.65, "rev-vdW-DF2": 1.32}, "Hf-rich": {"HSE06": 1.71, "r²SCAN+rVV10": 1.65, "rev-vdW-DF2": 1.32}, "S-rich": {"HSE06": 7.02, "r²SCAN+rVV10": 6.86, "rev-vdW-DF2": 6.04}, "notes_on_the_results": {"caution": ["The defect overlaps its images, so this value depends on the cell's size. In r²SCAN+rVV10 it moves by +0.15 eV from Γ to the zone's boundary."]}}, "energy_released_as_the_free_neutral_atom_joins_the_sheet_eV": {"HSE06": 4.4, "r²SCAN+rVV10": 5.03, "rev-vdW-DF2": 5.16}, "charge_with_the_Fermi_level_at_mid_gap": {"HSE06": "+2 or +1", "screened hybrid": "+2 or +1", "r²SCAN+rVV10": "+1", "rev-vdW-DF2": "+1 or 0"}, "charges_stable_within_the_gap": {"HSE06": [2, 1, 0, -1], "screened hybrid": [2, 1, 0, -1, -2]}, "charge_transition_levels": [{"transition": "(+2/+1)", "from_the_vacuum_eV": {"HSE06": -5.97, "screened hybrid": -5.98, "r²SCAN+rVV10": -6.01, "rev-vdW-DF2": -6.11, "r²SCAN+rVV10 with spin–orbit coupling": -6.0}, "above_the_valence_band_eV": {"HSE06": 1.09, "screened hybrid": 1.52, "r²SCAN+rVV10": 0.7, "rev-vdW-DF2": 0.41, "r²SCAN+rVV10 with spin–orbit coupling": 0.64}, "below_the_conduction_band_eV": {"HSE06": 1.09, "screened hybrid": 1.54, "r²SCAN+rVV10": 0.93, "rev-vdW-DF2": 0.82, "r²SCAN+rVV10 with spin–orbit coupling": 0.92}}, {"transition": "(+1/0)", "from_the_vacuum_eV": {"HSE06": -5.6, "screened hybrid": -5.6, "r²SCAN+rVV10": -5.62, "rev-vdW-DF2": -5.82, "r²SCAN+rVV10 with spin–orbit coupling": -5.61}, "above_the_valence_band_eV": {"HSE06": 1.45, "screened hybrid": 1.89, "r²SCAN+rVV10": 1.09, "rev-vdW-DF2": 0.7, "r²SCAN+rVV10 with spin–orbit coupling": 1.03}, "below_the_conduction_band_eV": {"HSE06": 0.73, "screened hybrid": 1.16, "r²SCAN+rVV10": 0.54, "rev-vdW-DF2": 0.53, "r²SCAN+rVV10 with spin–orbit coupling": 0.54}}, {"transition": "(0/-1)", "from_the_vacuum_eV": {"HSE06": -5.14, "screened hybrid": -5.13, "r²SCAN+rVV10": -5.19, "rev-vdW-DF2": -5.37, "r²SCAN+rVV10 with spin–orbit coupling": -5.18}, "above_the_valence_band_eV": {"HSE06": 1.92, "screened hybrid": 2.36, "r²SCAN+rVV10": 1.52, "rev-vdW-DF2": 1.15, "r²SCAN+rVV10 with spin–orbit coupling": 1.46}, "below_the_conduction_band_eV": {"HSE06": 0.26, "screened hybrid": 0.69, "r²SCAN+rVV10": 0.1, "rev-vdW-DF2": 0.07, "r²SCAN+rVV10 with spin–orbit coupling": 0.1}}, {"transition": "(-1/-2)", "from_the_vacuum_eV": {"HSE06": -4.74, "screened hybrid": -4.75, "r²SCAN+rVV10": -4.8, "rev-vdW-DF2": -4.97, "r²SCAN+rVV10 with spin–orbit coupling": -4.79}, "above_the_valence_band_eV": {"HSE06": 2.31, "screened hybrid": 2.74, "r²SCAN+rVV10": 1.91, "rev-vdW-DF2": 1.55, "r²SCAN+rVV10 with spin–orbit coupling": 1.85}, "below_the_conduction_band_eV": {"HSE06": -0.13, "screened hybrid": 0.31, "r²SCAN+rVV10": -0.28, "rev-vdW-DF2": -0.33, "r²SCAN+rVV10 with spin–orbit coupling": -0.29}}], "agreement_of_the_methods": "HSE06, r²SCAN+rVV10 and rev-vdW-DF2 agree on the sign of the formation energy from the elements, and span 0.39 eV, or 23% of the largest. HSE06, screened hybrid, r²SCAN+rVV10 and rev-vdW-DF2 agree on its charge at mid-gap, though a level lies close to there. From the vacuum, the 4 functionals' (+2/+1) levels span 0.14 eV, or 6% of HSE06's gap. From the vacuum, the 4 functionals' (+1/0) levels span 0.22 eV, or 10% of HSE06's gap. From the vacuum, the 4 functionals' (0/-1) levels span 0.24 eV, or 11% of HSE06's gap. From the vacuum, the 4 functionals' (-1/-2) levels span 0.23 eV, or 11% of HSE06's gap.", "states": [{"charge": 2, "method": "HSE06", "net_spin_μB": 2, "structure": "One Hf lies 1.06 Å beyond the sheet's outer plane of atoms, in line with a site of S on the sheet's far side along the normal, with 3 S at 2.38 Å and 3 Hf at 3.21, 3.44 and 3.46 Å.", "largest_moments_μB": ["Hf 0.91", "Hf 0.26", "S 0.10", "S 0.09", "Hf 0.07", "Hf 0.06", "S 0.05"], "Bader_charges_e": ["Hf +1.71"], "one_electron_levels_in_the_gap_eV": {"HSE06": ["0.89: up, filled, 66% on Hf, 34% on S", "1.34: up, filled, 60% on Hf, 40% on S", "1.98: up, empty, 57% on Hf, 43% on S", "2.01: down, empty, 58% on Hf, 42% on S", "2.06 (×2): down, empty, 56% on Hf, 43% on S"], "r²SCAN+rVV10 with spin–orbit coupling": ["0.69: filled", "1.10: filled", "1.36: empty", "1.41 (×2): empty", "1.45: empty"]}, "charge_correction_eV": 2.21, "nearest_atoms": ["Hf 0.00 0.00 2.46", "S -0.14 -2.17 1.49", "S 1.81 1.20 1.49", "S -1.89 1.08 1.50", "Hf 1.77 -1.03 -0.01", "Hf -0.07 2.22 -0.17", "Hf -1.97 -1.05 -0.18", "S -0.05 0.03 -1.45"], "next_states_found": [{"higher_by_eV": {"HSE06": 0.0}, "net_spin_μB": 0, "structure": "One Hf lies 1.05 Å beyond the sheet's outer plane of atoms, in line with a site of S on the sheet's far side along the normal, with 3 S at 2.38 Å and 3 Hf at 3.09 and 3.52 (×2) Å. Its moments are opposed (a broken-symmetry state), so this isn't a true gap between multiplets."}, {"higher_by_eV": {"HSE06": 0.02}, "net_spin_μB": 0, "structure": "One Hf lies 1.16 Å beyond the sheet's outer plane of atoms, in line with a site of Hf along the normal, with 3 S at 2.40 Å and 1 Hf at 2.78 Å."}]}, {"charge": 1, "method": "HSE06", "net_spin_μB": 3, "structure": "One Hf lies 0.98 Å beyond the sheet's outer plane of atoms, in line with a site of S on the sheet's far side along the normal, with 3 S at 2.39 Å and 3 Hf at 3.25 Å.", "largest_moments_μB": ["Hf 1.07", "Hf 0.24", "Hf 0.24", "Hf 0.24", "S 0.12", "S 0.12", "S 0.12"], "Bader_charges_e": ["Hf +1.61"], "one_electron_levels_in_the_gap_eV": {"HSE06": ["0.81: up, filled, 65% on Hf, 35% on S", "1.19 (×2): up, filled, 57% on Hf, 43% on S", "2.00 (×3): down, empty, 58% on Hf, 42% on S"], "r²SCAN+rVV10 with spin–orbit coupling": ["0.58: filled", "0.98 (×2): filled", "1.39 (×3): empty"]}, "charge_correction_eV": 0.64, "nearest_atoms": ["Hf 0.00 0.00 2.43", "S 1.92 1.11 1.52", "S 0.00 -2.22 1.52", "S -1.92 1.11 1.52", "Hf -1.85 -1.07 -0.02", "Hf 1.85 -1.07 -0.02", "Hf 0.00 2.14 -0.02", "S 0.00 0.00 -1.40"], "next_states_found": [{"higher_by_eV": {"HSE06": 0.04}, "net_spin_μB": 1, "structure": "One Hf lies 0.98 Å beyond the sheet's outer plane of atoms, in line with a site of S on the sheet's far side along the normal, with 3 S at 2.38 Å and 3 Hf at 3.13 (×2) and 3.44 Å."}, {"higher_by_eV": {"HSE06": 0.12}, "net_spin_μB": 1, "structure": "One Hf lies 0.98 Å beyond the sheet's outer plane of atoms, in line with a site of S on the sheet's far side along the normal, with 3 S at 2.38 Å and 3 Hf at 3.25 Å."}]}, {"charge": 0, "method": "HSE06", "net_spin_μB": 2, "structure": "One Hf lies 0.95 Å beyond the sheet's outer plane of atoms, in line with a site of S on the sheet's far side along the normal, with 3 S at 2.40 Å and 3 Hf at 3.14 Å.", "largest_moments_μB": ["Hf 0.50", "Hf 0.21", "Hf 0.21", "Hf 0.21", "Hf 0.07", "S 0.07", "S 0.07"], "Bader_charges_e": ["Hf +1.44"], "one_electron_levels_in_the_gap_eV": {"HSE06": ["0.90: up, filled, 61% on Hf, 39% on S", "1.15 (×2): up, filled, 59% on Hf, 41% on S", "1.08: down, filled, 63% on Hf, 37% on S", "1.94 (×2): down, empty, 60% on Hf, 40% on S"], "r²SCAN+rVV10 with spin–orbit coupling": ["0.73: filled", "0.78: filled", "0.91 (×2): filled", "1.34 (×2): empty"]}, "nearest_atoms": ["Hf 0.00 0.00 2.39", "S 1.95 1.12 1.56", "S 0.00 -2.25 1.56", "S -1.95 1.12 1.56", "Hf 0.00 2.02 -0.01", "Hf -1.75 -1.01 -0.01", "Hf 1.75 -1.01 -0.01", "S 0.00 0.00 -1.55"], "next_states_found": [{"higher_by_eV": {"HSE06": 0.07}, "net_spin_μB": 0, "structure": "One Hf lies 0.98 Å beyond the sheet's outer plane of atoms, in line with a site of S on the sheet's far side along the normal, with 3 S at 2.39 Å and 3 Hf at 3.07 (×2) and 3.44 Å."}, {"higher_by_eV": {"HSE06": 0.09}, "net_spin_μB": 0, "structure": "One Hf lies 0.95 Å beyond the sheet's outer plane of atoms, in line with a site of S on the sheet's far side along the normal, with 3 S at 2.39 Å and 3 Hf at 3.14 Å. Its moments are opposed (a broken-symmetry state), so this isn't a true gap between multiplets."}]}, {"charge": -1, "method": "HSE06", "net_spin_μB": 1, "structure": "One Hf lies 0.95 Å beyond the sheet's outer plane of atoms, in line with a site of S on the sheet's far side along the normal, with 3 S at 2.39 Å and 3 Hf at 3.08 (×2) and 3.18 Å.", "largest_moments_μB": ["Hf 0.24", "Hf 0.21", "Hf 0.06", "Hf 0.06", "Hf 0.05"], "Bader_charges_e": ["Hf +1.38"], "one_electron_levels_in_the_gap_eV": {"HSE06": ["0.97: up, filled, 62% on Hf, 38% on S", "1.24: up, filled, 61% on Hf, 39% on S", "1.31: up, filled, 62% on Hf, 38% on S", "1.06: down, filled, 64% on Hf, 36% on S", "1.42: down, filled, 62% on Hf, 38% on S", "1.92: down, empty, 60% on Hf, 40% on S"], "r²SCAN+rVV10 with spin–orbit coupling": ["0.77 (×2): filled", "0.97: filled", "1.03: filled", "1.13: filled", "1.32: empty"]}, "charge_correction_eV": 0.31, "nearest_atoms": ["Hf 0.00 0.00 2.40", "S 1.97 1.08 1.56", "S 0.06 -2.24 1.56", "S -1.93 1.12 1.53", "Hf -1.71 -1.02 0.05", "Hf 0.03 1.99 0.04", "Hf 1.78 -1.02 -0.02", "S 0.01 -0.01 -1.53"]}, {"charge": -2, "method": "HSE06", "net_spin_μB": 0, "structure": "One Hf lies 0.95 Å beyond the sheet's outer plane of atoms, in line with a site of S on the sheet's far side along the normal, with 3 S at 2.39 Å and 3 Hf at 3.08 Å.", "Bader_charges_e": ["Hf +1.31"], "one_electron_levels_in_the_gap_eV": {"HSE06": ["1.07: filled, 64% on Hf, 36% on S", "1.42 (×2): filled, 63% on Hf, 37% on S"], "r²SCAN+rVV10 with spin–orbit coupling": ["0.80 (×2): filled", "1.12 (×4): filled"]}, "charge_correction_eV": 1.59, "nearest_atoms": ["Hf 0.00 0.00 2.40", "S 1.94 1.12 1.56", "S 0.00 -2.24 1.56", "S -1.94 1.12 1.56", "Hf 0.00 2.00 0.05", "Hf 1.73 -1.00 0.05", "Hf -1.73 -1.00 0.05", "S 0.00 0.00 -1.52"]}], "lowest_neutral_shapes_of_the_search": [{"method": "r²SCAN+rVV10, roughly, in the small cell", "above_the_lowest_eV": 0.0, "net_spin_μB": 2, "structure": "One Hf lies 0.93 Å beyond the sheet's outer plane of atoms, in line with a site of S on the sheet's far side along the normal, with 3 S at 2.40 Å and 3 Hf at 3.12 Å."}, {"method": "r²SCAN+rVV10, roughly, in the small cell", "above_the_lowest_eV": 0.07, "net_spin_μB": 0, "structure": "One Hf lies 0.97 Å beyond the sheet's outer plane of atoms, in line with a site of S on the sheet's far side along the normal, with 3 S at 2.38 Å and 3 Hf at 3.06 (×2) and 3.42 Å."}, {"method": "r²SCAN+rVV10, roughly, in the small cell", "above_the_lowest_eV": 0.73, "net_spin_μB": 2, "structure": "One Hf lies 1.11 Å beyond the sheet's outer plane of atoms, in line with a site of Hf along the normal, with 3 S at 2.41 Å and 1 Hf at 2.72 Å."}], "run_times": ["r²SCAN+rVV10 single point in our DFT code (36 atoms): 14 s on 4 vCPUs (AMD EPYC).", "r²SCAN+rVV10 rough relaxations of the search, up to eight in turn, in our DFT code, 17 runs (37 atoms): 45 to 10,547 s each on 4 vCPUs (AMD EPYC, AMD EPYC 9755, Intel Xeon).", "relaxations with a learned potential, and not DFT (37 atoms): 14 s on one shared H100.", "relaxations with the learned potential PET-MAD, and not DFT (37 atoms): 79 s on 16 vCPUs (AMD EPYC).", "r²SCAN+rVV10 single point in our DFT code, 7 runs (108 to 109 atoms): 42 to 162 s each on 16 vCPUs (AMD EPYC).", "r²SCAN+rVV10 relaxation in our DFT code, 12 runs (109 atoms): 66 to 567 s each on 16 vCPUs (AMD EPYC, Intel Xeon).", "HSE06 single point in our DFT code (108 atoms): 17 s on one H200.", "HSE06 relaxation in our DFT code, 12 runs (109 atoms): 13 to 33 s each on one H100.", "HSE06 relaxation in our DFT code, 3 runs (109 atoms): 18 to 30 s each on one H200.", "HSE06 search for a lower electronic state in our DFT code, 7 runs (109 atoms): 42 to 84 s each on one H100.", "r²SCAN+rVV10 search for a lower electronic state in our DFT code, 7 runs (109 atoms): 198 to 1,909 s each on 16 vCPUs (AMD EPYC, Intel Xeon, Intel Xeon Platinum 8488C).", "screened hybrid single point in our DFT code (108 atoms): 38 s on one H200.", "screened hybrid single point with a search for a lower electronic state in our DFT code, 5 runs (109 atoms): 57 to 136 s each on one H100.", "rev-vdW-DF2 single point in our DFT code (108 atoms): 30 s on 16 vCPUs (AMD EPYC).", "rev-vdW-DF2 relaxation with a search for a lower electronic state in our DFT code, 5 runs (109 atoms): 161 to 577 s each on 16 vCPUs (AMD EPYC, Intel Xeon).", "r²SCAN+rVV10 spin–orbit single point in our DFT code (108 atoms): 22 s on one H100.", "r²SCAN+rVV10 spin–orbit single point with a search for a lower electronic state in our DFT code, 4 runs (109 atoms): 20 to 60 s each on one H100.", "r²SCAN+rVV10 spin–orbit single point with a search for a lower electronic state in our DFT code (109 atoms): 43 s on one H200."]}